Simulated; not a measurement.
{"formula": "Ba2Ho(BO3)2Cl", "space_group": "P2_1/m", "property": "point defect", "of": {"defect": "Mg on Ho's site"}, "method": {"name": "HSE06 supercell at one k-point, with the atoms held where r²SCAN left them after a search in PBEsol, and corrected for its size", "program": "VASP 6.6.1, with our DFT code for the band gap and the permittivities, and pydefect 0.10.1 for the correction", "known_error": "Only two deep acceptors' levels were checked, which were 0.06 and 0.13 eV deeper than measured; it binds localised holes less deeply than our study in r²SCAN, by up to 2 eV in the widest gaps."}, "notes": ["Charges from +1 to −1 were calculated, in a supercell of 96 atoms whose images lie 12.4 Å apart. There, at one mean-value k-point, away from Γ, VASP relaxed eight defect structures with PBEsol, and then, with r²SCAN, the best at each charge that the defect held. A relaxation stops, often at its first step in the second functional, once it is predicted to gain under 4 meV more in the first or 8 meV in the second, and that gain is counted. One that runs out of steps may have up to 50 meV left. The size correction (after Kumagai and Oba) uses a static permittivity of 9.4 to 12.7 by axis.", "Only the nearest neighbours are listed, so longer bonds may be left out.", "The remaining notes are on the crystal's structure and ground state.", "Ho is calculated as trivalent, with its 4f electrons held in the core, so their moment and levels are left out. Its PAW file is pslibrary's, regenerated with an added f projector that was set by agreement with VASP.", "The gap in r²SCAN is usually too narrow, but the 4f levels that are left out, above all Pr's and Tb's, can really lie inside a wide gap, and make the real one narrower still."], "caution": "Some of these results are doubtful; see the notes after them.", "structure": {"cell": {"a": 6.412, "b": 5.297, "c": 11.283, "beta": 96.17}, "sites": [["Ba", "2e", 0.0915, 0.25, 0.205], ["Ba", "2e", 0.3433, 0.25, 0.5757], ["Ho", "2e", 0.3484, 0.25, 0.9138], ["B", "2e", 0.6232, 0.25, 0.2733], ["B", "2e", 0.7898, 0.25, 0.9278], ["O", "2e", 0.4761, 0.25, 0.3531], ["O", "2e", 0.9938, 0.25, 0.9075], ["O", "4f", 0.2921, 0.5272, 0.764], ["O", "4f", 0.3255, 0.5303, 0.0649], ["Cl", "2e", 0.8513, 0.25, 0.5869]], "relaxed_in": "r²SCAN", "starting_structure": "a measured one from the Crystallography Open Database"}, "values": {"host_band_gap_eV": 5.82, "stable_charges": [0, -1], "further_charges_may_be_stable": true, "transition_levels": [{"charges": "0/-1", "above_valence_band_eV": 0.82, "below_conduction_band_eV": 5.0}]}, "ground_state": {"method": "r²SCAN", "program": "our DFT code", "energy_above_hull_meV_per_atom": 0, "magnetic_order_without_4f_moments": "none"}, "notes_on_the_results": {"notes": ["VASP then ran HSE06 on three of the defect's structures and on the perfect cell, with the atoms held. Those are the states that were stable in r²SCAN or might become so, and the hybrid hasn't tested any other charge. The valence-band top is the perfect cell's highest level, moved by r²SCAN's step from its k-point to the true top, and the gap of 5.8 eV is HSE06's by our DFT code. The 4f electrons of Ho are held in the core, so any band edge, level or trapping that they would bring is left out.", "As the Fermi level rises through the gap, the defect's charge goes from 0 to −1. (0/−1) lies 0.82 eV above the valence-band top and 5.00 eV below the conduction-band bottom. No positive state was found to be stable in the gap (but no starting structure put a second hole into the first one's distortion).", "Counting from the valence-band top, the study from r²SCAN's energies, in the same gap, has (0/−1) at 1.49 eV. That study's energy at a charge of 0 isn't plain r²SCAN's, whose self-interaction tends to spread a carrier. The trapped hole's energy is taken from its orbital, as calculated in the same structure without that carrier.", "At a charge of −1, it has 5 O at 2.09 to 2.14 Å, where Ho had 7 O at 2.24 to 2.38 Å (of which 2 O are now 2.63 to 2.66 Å away). At a charge of 0, with one unpaired electron and 80% of the atoms' spin on two O, it has 5 O at 2.01 to 2.18 Å, where Ho had 7 O at 2.24 to 2.38 Å (of which 2 O are now 2.58 to 2.94 Å away), and lies 0.3 Å off the site.", "With self-interaction taken out, the study in r²SCAN traps a hole 1.49 eV from the valence-band top, at a charge of 0. Methods can differ by half an eV or more on such a carrier, even on one structure.", "HSE06 often makes so wide a gap too narrow, by a few tenths of an eV or, in the widest, by over 2 eV, so levels may lie further from one edge or both than is given, and one just inside the true gap may be missed."]}, "run_times": {"this_property": ["Our DFT code, r²SCAN single point (24 atoms, 24 k-points): 29 s on 4 vCPUs (Intel Xeon).", "Our DFT code, HSE06 single point with band energies (24 atoms, 18 k-points, bands at 1 k-point): 70 s on 16 vCPUs (AMD EPYC).", "Our DFT code, r²SCAN single point with band energies (24 atoms, 64 k-points, bands at 4 k-points): 10 s on 16 vCPUs (AMD EPYC).", "Our DFT code, r²SCAN DFPT Γ-point phonons, permittivity and Born charges with their ground state (24 atoms, 24 k-points): 9.2 min on 16 vCPUs (AMD EPYC).", "pydefect, finite-size charge corrections, 18 runs: 2 to 5 s each on 4 vCPUs, summing to 53 s.", "Its runs, timed or not, include those on the perfect crystal, and the semilocal search for the defect's structures."]}}